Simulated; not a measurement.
{"formula": "AgGa5Al6", "space_group": "C2/m", "property": "optical response and colour of a metal", "method": {"name": "r²SCAN", "program": "dft", "known_error": "In our tests on 21 metals, its reflectance near 633 nm missed the measured one by 4 percentage points in the median, but by 19 to 28 in copper, TiN and AuAl₂, and in an earlier test by 38 in VN."}, "notes": ["The spectrum is that of independent particles, without local fields or spin–orbit coupling. The free electrons' damping isn't calculated, but taken as 0.1 eV. The transitions between bands are smeared by 0.1 eV, and their lifetimes, which would smooth peaks and dips, are left out.", "A reflectance is a flat surface's at normal incidence, and the colour is that of its mirror reflection in daylight. They and ε are means over polarisations. The film is free-standing and has that mean ε, and the sunlight is AM1.5G. The sphere is far smaller than the wavelength, and a value for a range is a mean over photon energy.", "The lowest plasmon is taken as the first energy at which ε₁ rises through zero with an ε₂ under 2, or under 5 if that zero is sharp. The strongest peak of energy loss can lie far higher. Over 8 eV ε₁ often grazes zero, so the plasmon can be many eV wide, and another zero could have counted. Its energy hasn't been tested against measurement."], "structure": {"cell": {"a": 9.266, "b": 8.723, "c": 4.993, "beta": 100.35}, "sites": [["Ag", "2a", 0, 0, 0], ["Ga", "2d", 0, 0.5, 0.5], ["Ga", "4g", 0, 0.3317, 0], ["Ga", "4h", 0, 0.1653, 0.5], ["Al", "4i", 0.2522, 0, 0.7571], ["Al", "8j", 0.25, 0.1657, 0.2544]], "relaxed_in": "r²SCAN", "starting_structure": "a calculated one from the Alexandria database"}, "values": {"unscreened_plasma_energy_of_free_electrons_eV": 9.22, "least_unscreened_plasma_energy_over_polarisations_eV": 8.98, "polarisation_of_plasmon_and_onset": "none, as they are those of the mean ε", "lowest_plasmon_eV": 14.71, "interband_onset_eV": null, "reflectance_percent": {"450 nm": 90, "550 nm": 90, "633 nm": 90, "650 nm": 90}, "permittivity_at_633_nm": {"ε1": -53, "ε2": 24}, "interband_ε2": {"0.5 eV": 247, "0.75 eV": 133, "1 eV": 86, "1.25 eV": 61, "1.5 eV": 44, "2 eV": 22, "3 eV": 7.1, "5 eV": 1.5}, "plasmonic_quality_−ε1/ε2_at_633_nm": 2.2, "colour_CIELAB": {"L*": 96, "a*": 0, "b*": 0, "C*": 0}, "sunlight_absorbed_by_an_opaque_piece_percent": 10, "daylight_through_a_10_nm_film_percent": 8, "width_of_hyperbolic_range_eV": 0.0, "absorption_of_a_small_sphere_in_water_um2_per_um3": {"400 to 700 nm": 2.8, "700 to 1350 nm": 0.76}, "mean_interband_ε2_from_800_to_2500_nm": 100}, "ground_state": {"method": "r²SCAN", "program": "dft", "energy_above_hull_meV_per_atom": 90, "magnetic_order": "none"}, "notes_on_the_results": {"notes": ["The free electrons' plasma energy is 9.22 eV (9.6 at 21° from a, 9.1 at 11° from c and 9.0 along b). With the transitions between bands, the lowest plasmon lies at 14.71 eV, where the mean ε₁ rises through zero and ε₂, with the free electrons' part, is 0.16.", "The mean ε₂ of the transitions between bands is already over 1 at 0.3 eV, the lowest energy that is looked at, so no onset is given. A clear window, in which it stays under 1 just above the plasmon, is looked for only where the plasmon lies under 5 eV.", "The absorption of a small sphere of it in water has no strong, clear peak between 0.5 and 5 eV, but rises to 30 μm² per μm³ by 5 eV. The sphere's plasmon needs ε₁ near −3.5 and a small ε₂."]}, "run_times": {"this_property": ["r²SCAN single point with independent-particle optics (12 atoms, 324 k-points, 114 bands, k·p interpolation between the k-points): 89 s on 16 vCPUs (AMD EPYC)."]}}